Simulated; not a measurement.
{"series": "Ions by the loss of H from SnHMeₙ, in the gas", "what_changes": "the number of Me ligands, n", "about": "These values are gathered from the members' own records, and the series may have further members that aren't given here. A pair of members is compared in the methods that have both. The methods disagree on it if two put it in opposite orders, each by more than any stated margin, and it's otherwise too close to tell if one is within that margin. Signs are counted likewise. A percentage is null where the mean size is within the margin. Agreement between methods doesn't show that they're right.", "quantities": [{"quantity": "the threshold at 0 K of dissociative attachment, with the electron on what is lost, in eV", "methods_and_checks": ["A threshold is the least energy that an electron has to bring for the parts at rest, with no barrier or resonance calculated, and a negative one means that the step gives out energy. Single points in PySCF, in a triple-zeta basis with diffuse functions (quadruple zeta for CCSD(T)), on ωB97X-D3(BJ) structures, with a shared spin–orbit shift and, unless the value is vertical, zero-point energy. A member may never have been made. Each ion has the lowest form that any start reached. Other isomers weren't searched for, and may lie lower. Thresholds of attachment aren't checked against measurements."], "members": [{"member": "e⁻ + SnH → Sn + H⁻", "note": "One determinant may give only part of the spin–orbit lowering of the free Sn, so thresholds that produce it may be too high.", "ωB97M-V": 1.79, "PBE0-D3(BJ)": 1.88, "r²SCAN-D4": 1.85, "B2GP-PLYP-D3(BJ)": 1.94, "CCSD(T)": 1.79}, {"member": "e⁻ + SnHMe → SnMe + H⁻", "ωB97M-V": 1.83, "PBE0-D3(BJ)": 1.91, "r²SCAN-D4": 1.85, "B2GP-PLYP-D3(BJ)": 1.99, "CCSD(T)": 1.88}, {"member": "e⁻ + SnHMe2 → SnMe2 + H⁻", "ωB97M-V": 1.19, "PBE0-D3(BJ)": 1.36, "r²SCAN-D4": 1.36, "B2GP-PLYP-D3(BJ)": 1.33, "CCSD(T)": 1.2}, {"member": "e⁻ + SnHMe3 → SnMe3 + H⁻", "ωB97M-V": 2.48, "PBE0-D3(BJ)": 2.54, "r²SCAN-D4": 2.44, "B2GP-PLYP-D3(BJ)": 2.65, "CCSD(T)": 2.55}], "agreement": {"margin": 0.05, "all methods": {"on_each_member's_sign": {"agree": 4, "disagree": 0}, "on_each_pair's_order": {"agree": 5, "disagree": 0, "too_close_to_tell": 1}}, "PBE0-D3(BJ) against ωB97M-V": {"on_each_member's_sign": {"agree": 4, "disagree": 0}, "on_each_pair's_order": {"agree": 5, "disagree": 0, "too_close_to_tell": 1}, "mean_difference": 0.1, "mean_absolute_difference_as_percent_of_the_mean_size": 5.5, "mean_absolute_difference_in_changes_between_members_as_percent_of_their_mean_size": 8.7}, "r²SCAN-D4 against ωB97M-V": {"on_each_member's_sign": {"agree": 4, "disagree": 0}, "on_each_pair's_order": {"agree": 5, "disagree": 0, "too_close_to_tell": 1}, "mean_difference": 0.0525, "mean_absolute_difference_as_percent_of_the_mean_size": 4.0, "mean_absolute_difference_in_changes_between_members_as_percent_of_their_mean_size": 17.1}, "B2GP-PLYP-D3(BJ) against ωB97M-V": {"on_each_member's_sign": {"agree": 4, "disagree": 0}, "on_each_pair's_order": {"agree": 5, "disagree": 0, "too_close_to_tell": 1}, "mean_difference": 0.155, "mean_absolute_difference_as_percent_of_the_mean_size": 8.5, "mean_absolute_difference_in_changes_between_members_as_percent_of_their_mean_size": 2.6}, "CCSD(T) against ωB97M-V": {"on_each_member's_sign": {"agree": 4, "disagree": 0}, "on_each_pair's_order": {"agree": 5, "disagree": 0, "too_close_to_tell": 1}, "mean_difference": 0.0325, "mean_absolute_difference_as_percent_of_the_mean_size": 1.8, "mean_absolute_difference_in_changes_between_members_as_percent_of_their_mean_size": 6.4}}}, {"quantity": "the threshold at 0 K of dissociative ionisation, in eV", "methods_and_checks": ["A threshold is the least energy that an electron has to bring for the parts at rest, with no barrier or resonance calculated, and a negative one means that the step gives out energy. Single points in PySCF, in a triple-zeta basis with diffuse functions (quadruple zeta for CCSD(T)), on ωB97X-D3(BJ) structures, with a shared spin–orbit shift and, unless the value is vertical, zero-point energy. A member may never have been made. Each ion has the lowest form that any start reached. Other isomers weren't searched for, and may lie lower. The check that follows covers only the members that are marked as within it. On 16 measured thresholds of dissociative ionisation (of halomethanes, three hydrides and three carbonyls), ωB97M-V is off by a mean of 0.25 eV (2.1%), which passes the limit of 3% that was set beforehand, as do its trends."], "members": [{"member": "e⁻ + SnH → Sn⁺ + H + 2 e⁻", "ωB97M-V": 9.59, "PBE0-D3(BJ)": 9.62, "r²SCAN-D4": 9.78, "B2GP-PLYP-D3(BJ)": 9.51, "CCSD(T)": 9.65}, {"member": "e⁻ + SnHMe → SnMe⁺ + H + 2 e⁻", "ωB97M-V": 9.32, "PBE0-D3(BJ)": 9.27, "r²SCAN-D4": 9.4, "B2GP-PLYP-D3(BJ)": 9.22, "CCSD(T)": 9.38}, {"member": "e⁻ + SnHMe2 → SnMe2⁺ + H + 2 e⁻", "ωB97M-V": 9.61, "PBE0-D3(BJ)": 9.5, "r²SCAN-D4": 9.6, "B2GP-PLYP-D3(BJ)": 9.5, "CCSD(T)": 9.69}, {"member": "e⁻ + SnHMe3 → SnMe3⁺ + H + 2 e⁻", "ωB97M-V": 9.55, "PBE0-D3(BJ)": 9.42, "r²SCAN-D4": 9.52, "B2GP-PLYP-D3(BJ)": 9.45, "CCSD(T)": 9.63}], "agreement": {"margin": 0.05, "all methods": {"on_each_member's_sign": {"agree": 4, "disagree": 0}, "on_each_pair's_order": {"agree": 3, "disagree": 0, "too_close_to_tell": 3}}, "PBE0-D3(BJ) against ωB97M-V": {"on_each_member's_sign": {"agree": 4, "disagree": 0}, "on_each_pair's_order": {"agree": 4, "disagree": 0, "too_close_to_tell": 2}, "mean_difference": -0.065, "mean_absolute_difference_as_percent_of_the_mean_size": 0.8, "mean_absolute_difference_in_changes_between_members_as_percent_of_their_mean_size": 59.3}, "r²SCAN-D4 against ωB97M-V": {"on_each_member's_sign": {"agree": 4, "disagree": 0}, "on_each_pair's_order": {"agree": 4, "disagree": 0, "too_close_to_tell": 2}, "mean_difference": 0.0575, "mean_absolute_difference_as_percent_of_the_mean_size": 0.8, "mean_absolute_difference_in_changes_between_members_as_percent_of_their_mean_size": 82.4}, "B2GP-PLYP-D3(BJ) against ωB97M-V": {"on_each_member's_sign": {"agree": 4, "disagree": 0}, "on_each_pair's_order": {"agree": 3, "disagree": 0, "too_close_to_tell": 3}, "mean_difference": -0.0975, "mean_absolute_difference_as_percent_of_the_mean_size": 1.0, "mean_absolute_difference_in_changes_between_members_as_percent_of_their_mean_size": 9.9}, "CCSD(T) against ωB97M-V": {"on_each_member's_sign": {"agree": 4, "disagree": 0}, "on_each_pair's_order": {"agree": 4, "disagree": 0, "too_close_to_tell": 2}, "mean_difference": 0.07, "mean_absolute_difference_as_percent_of_the_mean_size": 0.7, "mean_absolute_difference_in_changes_between_members_as_percent_of_their_mean_size": 8.8}}}, {"quantity": "the threshold at 0 K of dissociative attachment, with the electron on what remains, in eV", "methods_and_checks": ["A threshold is the least energy that an electron has to bring for the parts at rest, with no barrier or resonance calculated, and a negative one means that the step gives out energy. Single points in PySCF, in a triple-zeta basis with diffuse functions (quadruple zeta for CCSD(T)), on ωB97X-D3(BJ) structures, with a shared spin–orbit shift and, unless the value is vertical, zero-point energy. A member may never have been made. Each ion has the lowest form that any start reached. Other isomers weren't searched for, and may lie lower. Thresholds of attachment aren't checked against measurements."], "members": [{"member": "e⁻ + SnH → Sn⁻ + H", "ωB97M-V": 1.44, "PBE0-D3(BJ)": 1.22, "r²SCAN-D4": 1.17, "B2GP-PLYP-D3(BJ)": 1.33, "CCSD(T)": 1.28}, {"member": "e⁻ + SnHMe → SnMe⁻ + H", "ωB97M-V": 1.77, "PBE0-D3(BJ)": 1.56, "r²SCAN-D4": 1.49, "B2GP-PLYP-D3(BJ)": 1.66, "CCSD(T)": 1.67}, {"member": "e⁻ + SnHMe2 → SnMe2⁻ + H", "ωB97M-V": 1.24, "PBE0-D3(BJ)": 1.16, "r²SCAN-D4": 1.16, "B2GP-PLYP-D3(BJ)": 1.13, "CCSD(T)": 1.16}, {"member": "e⁻ + SnHMe3 → SnMe3⁻ + H", "ωB97M-V": 1.69, "PBE0-D3(BJ)": 1.65, "r²SCAN-D4": 1.6, "B2GP-PLYP-D3(BJ)": 1.6, "CCSD(T)": 1.64}], "agreement": {"margin": 0.05, "all methods": {"on_each_member's_sign": {"agree": 4, "disagree": 0}, "on_each_pair's_order": {"agree": 4, "disagree": 1, "too_close_to_tell": 1}}, "PBE0-D3(BJ) against ωB97M-V": {"on_each_member's_sign": {"agree": 4, "disagree": 0}, "on_each_pair's_order": {"agree": 5, "disagree": 1}, "mean_difference": -0.138, "mean_absolute_difference_as_percent_of_the_mean_size": 9.0, "mean_absolute_difference_in_changes_between_members_as_percent_of_their_mean_size": 36.4}, "r²SCAN-D4 against ωB97M-V": {"on_each_member's_sign": {"agree": 4, "disagree": 0}, "on_each_pair's_order": {"agree": 4, "disagree": 1, "too_close_to_tell": 1}, "mean_difference": -0.18, "mean_absolute_difference_as_percent_of_the_mean_size": 11.7, "mean_absolute_difference_in_changes_between_members_as_percent_of_their_mean_size": 42.4}, "B2GP-PLYP-D3(BJ) against ωB97M-V": {"on_each_member's_sign": {"agree": 4, "disagree": 0}, "on_each_pair's_order": {"agree": 6, "disagree": 0}, "mean_difference": -0.105, "mean_absolute_difference_as_percent_of_the_mean_size": 6.8, "mean_absolute_difference_in_changes_between_members_as_percent_of_their_mean_size": 3.3}, "CCSD(T) against ωB97M-V": {"on_each_member's_sign": {"agree": 4, "disagree": 0}, "on_each_pair's_order": {"agree": 5, "disagree": 0, "too_close_to_tell": 1}, "mean_difference": -0.0975, "mean_absolute_difference_as_percent_of_the_mean_size": 6.4, "mean_absolute_difference_in_changes_between_members_as_percent_of_their_mean_size": 19.0}}}]}